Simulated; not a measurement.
{"material": "amorphous SiO₂/largely crystalline HfO₂ with an oxide layer of 50% Lu and 50% Sc", "family": "dipole layers between amorphous silica and largely crystalline hafnia", "design": {"dopant": "Sc", "codopant": "Lu", "share": 50}, "added_cations_1e14_per_cm2": {"Lu": 3.63, "Sc": 3.63}, "method": "Learned potentials made this structure. NEP89 quenched the two films, and PET-MAD relaxed them, and then, with every mass set to 25 u, melted the middle of the stack at 5000 K, held it at 3200 K for 4.5 ps, cooled it to 1400 K in 9 ps and then to 100 K, and relaxed it. r²SCAN at 500 eV (PAW, Γ point, dipole correction) then relaxed it for up to 12 steps, towards 0.12 eV/Å. Atoms tagged 0 stayed where the potentials put them, and those tagged 2 moved as one body. The undoped stacks' and crystalline oxides' values were calculated beforehand in the DFT code, with the same PAW files. A threshold shift is the vacuum step of a blank, which is the same stack with a layer of HfO₂, less this stack's.", "check_against_measurements": "This method missed its check: for six elements, differences between mean shifts were 0.32 V off, where 0.25 was allowed and predicting no change gives 0.44. That supports a large change's direction, and not its size. The other quantities are unchecked. No measured shift was compared for Lu. Measured with Sc alone, in other stacks: −0.05 V for a whole film of its oxide, with fixed charge taken out (Adachi et al., ECS Transactions 11(4), 157, 2007).", "limits": "There is no silicon channel, gate metal or fixed charge, and the layer was put at the interface by hand. The potentials have no explicit long-range electrostatics. PET-MAD's energies favour large dipoles more than r²SCAN's do, so it probably exaggerates differences between layers. The slab's free faces can set its gap. The melt's height is fixed by an assumed volume for each oxide, which the added thickness mostly repeats.", "note": "This is one small glass. Its step scatters from glass to glass by 0.6 to 1.2 V, depending on the layer, so only the mean of many is a prediction. A state's shares are as the DFT code divides it among the atoms, and another division would give other shares.", "zero_of_the_shifts": "The blank only adds HfO₂ to HfO₂, which should shift nothing, yet its vacuum step lies 0.26 ± 0.05 V from that of the stack with no layer, for an unknown cause. So the zero of these shifts is unsure by about that much, and those from the blank were mostly more negative than the measured ones. This layer's mean shift is negative from the blank and positive from the stack with no layer, so the calculation doesn't show which way it moves a threshold.", "threshold_shift_of_all_cells_V": {"mean": -0.151, "standard_error": 0.079, "cells": 128, "mean_from_the_stack_with_no_layer": 0.113}, "r2SCAN": {"vacuum_step_hafnia_less_silica_eV": -2.244, "slab_gap_eV": 4.043, "highest_filled_state_shares": {"O": 0.95, "Si": 0.03, "Hf": 0.0, "Lu": 0.0, "Sc": 0.02}, "lowest_empty_state_shares": {"O": 0.39, "Si": 0.0, "Hf": 0.61, "Lu": 0.0, "Sc": 0.0}, "threshold_shift_V": 0.618, "largest_force_left_eV_per_angstrom": 0.243, "dopants": {"Lu": {"effective_coordination_number": 5.06, "oxygen_bond_angstrom": 2.188, "share_of_its_oxygens_on_Si": 0.53, "share_of_its_oxygens_on_Hf": 0.53}, "Sc": {"effective_coordination_number": 5.27, "oxygen_bond_angstrom": 2.117, "share_of_its_oxygens_on_Si": 0.45, "share_of_its_oxygens_on_Hf": 0.7}}, "Si_O_Si_bridges": 40, "oxygens_on_one_Si": 16, "O_O_bonds": 0}, "structure_from_the_learned_potentials": {"cell_angstrom": [10.5, 10.5, 29.0], "elements": "O Si O O O O O O O O O O O Si Si Si O O Si Si O O O O Si Si O Si Si O Si O Si O O O O Si O Si Si O O O Si O O O O O Si O O O O O O O Si O Si O Si O O Si Si Si Si O O O O Hf O O O Hf O O O Hf O O Hf O O Hf Hf O O Hf O O O O Hf O O O O Hf Hf O Hf O Hf Hf O Hf O O O Hf O O Hf O O Hf O O O Hf Hf O Hf O O O O Hf Hf O O Hf O O O O O Hf O O O Lu Lu Sc O Lu O O O O Lu O O O O Sc O Sc O Sc", "tags": "10011000111011110011001000001110011011000111110101101001111000011100110012112122211122112221111112212122222121121222112122112111221221122111222111111111111111111111", "positions_angstrom": [[3.221, 0.351, 15.177], [8.002, 7.991, 6.142], [7.133, 3.147, 7.513], [8.084, 6.454, 9.504], [3.749, 5.499, 10.981], [8.863, 3.274, 5.605], [6.727, 7.056, 5.755], [1.797, 2.548, 8.592], [10.151, 5.091, 12.285], [8.693, 1.114, 14.993], [3.301, 7.976, 9.986], [3.029, 1.208, 6.678], [1.445, 6.362, 10.943], [3.547, 10.326, 13.59], [9.751, 3.569, 11.953], [9.669, 2.443, 14.849], [7.755, 9.486, 5.48], [6.931, 1.698, 5.256], [5.175, 5.418, 11.722], [0.818, 9.039, 13.112], [6.109, 5.636, 7.888], [7.339, 0.576, 7.616], [0.035, 3.026, 10.625], [2.779, 5.827, 8.493], [5.842, 5.8, 6.301], [6.678, 1.872, 8.383], [9.803, 2.257, 8.061], [6.895, 0.259, 6.058], [4.607, 8.885, 9.571], [0.032, 5.188, 16.35], [4.956, 5.153, 16.247], [10.271, 7.116, 8.273], [10.006, 3.238, 6.742], [9.1, 7.652, 18.288], [5.504, 3.81, 12.118], [5.298, 10.439, 6.06], [5.729, 7.196, 18.081], [6.757, 2.794, 11.494], [10.113, 4.796, 7.188], [2.876, 5.554, 6.894], [8.895, 7.682, 8.931], [6.783, 2.27, 9.958], [8.149, 3.544, 11.759], [5.268, 9.783, 10.714], [0.949, 6.06, 12.485], [8.356, 0.266, 11.293], [8.03, 8.326, 7.726], [6.198, 5.416, 10.493], [1.516, 6.285, 6.309], [0.294, 9.835, 11.856], [9.706, 10.159, 10.714], [4.183, 9.732, 8.225], [6.395, 1.642, 12.57], [0.881, 2.665, 6.093], [4.234, 6.1, 6.17], [9.307, 8.755, 10.02], [2.415, 9.218, 13.254], [3.516, 1.245, 12.856], [2.801, 6.427, 10.04], [3.01, 3.944, 6.7], [10.464, 6.344, 6.849], [6.355, 4.455, 5.486], [4.367, 0.51, 7.263], [10.086, 2.708, 13.311], [0.122, 0.579, 9.717], [6.496, 6.355, 9.254], [2.219, 2.569, 7.012], [7.271, 3.165, 5.9], [0.352, 2.116, 9.299], [5.744, 7.764, 9.228], [9.401, 7.14, 5.843], [5.075, 1.674, 8.166], [4.993, 9.605, 13.539], [9.125, 9.965, 23.316], [3.895, 1.711, 20.043], [0.448, 7.171, 20.073], [5.625, 8.502, 21.923], [9.176, 6.091, 19.595], [2.125, 0.725, 21.736], [2.126, 3.25, 21.924], [7.376, 0.759, 23.692], [7.21, 8.57, 17.918], [2.079, 8.976, 16.78], [7.586, 9.982, 19.384], [7.374, 7.383, 22.213], [3.874, 6.01, 23.684], [7.826, 7.822, 16.029], [3.835, 3.058, 18.366], [2.126, 9.967, 23.317], [3.876, 8.818, 23.744], [9.123, 0.719, 21.733], [5.864, 0.683, 19.654], [9.01, 2.013, 17.922], [7.551, 9.054, 13.687], [5.053, 9.735, 18.475], [4.857, 8.82, 16.167], [4.761, 0.287, 16.555], [3.876, 0.759, 23.688], [2.126, 8.5, 21.925], [5.577, 1.807, 17.959], [5.626, 5.976, 21.731], [2.006, 5.558, 19.58], [3.875, 2.134, 22.217], [9.125, 3.245, 21.928], [5.626, 4.719, 23.313], [7.372, 3.569, 23.743], [3.874, 7.386, 22.214], [8.701, 9.589, 15.245], [7.374, 8.817, 23.739], [3.707, 8.057, 17.793], [3.89, 7.042, 19.91], [0.377, 3.566, 23.743], [7.284, 6.801, 20.097], [5.626, 9.968, 23.316], [9.127, 8.496, 21.925], [0.373, 6.007, 23.693], [9.16, 0.928, 19.574], [2.139, 4.035, 17.863], [9.129, 5.969, 21.732], [2.04, 0.549, 19.612], [2.12, 5.974, 21.734], [3.876, 3.569, 23.742], [7.182, 10.269, 16.68], [0.608, 8.478, 18.247], [0.375, 7.38, 22.218], [0.205, 4.67, 19.502], [5.453, 5.863, 19.577], [1.954, 6.787, 18.01], [0.376, 8.816, 23.744], [7.375, 6.01, 23.684], [7.381, 1.945, 20.152], [2.125, 4.718, 23.316], [7.374, 2.132, 22.218], [8.486, 4.886, 18.138], [5.244, 4.573, 17.794], [0.376, 2.131, 22.217], [5.625, 3.252, 21.922], [10.084, 9.707, 16.882], [4.054, 3.968, 15.524], [0.457, 1.926, 20.051], [5.628, 0.726, 21.735], [9.126, 4.717, 23.316], [0.373, 0.757, 23.688], [0.154, 9.736, 14.437], [6.315, 5.6, 15.533], [4.749, 2.583, 13.804], [8.426, 5.628, 16.185], [7.463, 1.884, 16.518], [8.574, 3.485, 15.536], [2.058, 5.235, 15.729], [1.9, 5.462, 13.644], [0.47, 2.222, 15.818], [2.801, 1.218, 17.752], [3.814, 4.451, 19.858], [5.897, 7.812, 14.471], [0.383, 7.487, 13.087], [5.409, 6.427, 12.919], [0.176, 10.042, 19.447], [5.741, 1.609, 15.402], [1.266, 0.153, 16.001], [3.856, 6.37, 16.333], [10.359, 3.672, 17.705], [2.509, 9.194, 19.188], [6.608, 10.18, 12.125]]}, "structure_after_r2SCAN": {"cell_angstrom": [10.5, 10.5, 29.0], "elements": "O Si O O O O O O O O O O O Si Si Si O O Si Si O O O O Si Si O Si Si O Si O Si O O O O Si O Si Si O O O Si O O O O O Si O O O O O O O Si O Si O Si O O Si Si Si Si O O O O Hf O O O Hf O O O Hf O O Hf O O Hf Hf O O Hf O O O O Hf O O O O Hf Hf O Hf O Hf Hf O Hf O O O Hf O O Hf O O Hf O O O Hf Hf O Hf O O O O Hf Hf O O Hf O O O O O Hf O O O Lu Lu Sc O Lu O O O O Lu O O O O Sc O Sc O Sc", "tags": "10011000111011110011001000001110011011000111110101101001111000011100110012112122211122112221111112212122222121121222112122112111221221122111222111111111111111111111", "positions_angstrom": [[3.277, -0.127, 15.106], [8.002, 7.991, 6.142], [7.133, 3.147, 7.513], [8.086, 6.459, 9.529], [3.665, 5.269, 10.842], [8.863, 3.274, 5.605], [6.727, 7.056, 5.755], [1.797, 2.548, 8.592], [10.114, 4.965, 12.27], [8.705, 0.686, 14.692], [3.358, 7.902, 10.03], [3.029, 1.208, 6.678], [1.433, 6.318, 10.933], [3.624, 9.983, 13.49], [9.736, 3.449, 11.899], [9.698, 2.002, 14.604], [7.755, 9.486, 5.48], [6.931, 1.698, 5.256], [5.073, 5.157, 11.578], [0.969, 8.792, 12.953], [6.109, 5.636, 7.888], [7.339, 0.576, 7.616], [0.009, 3.01, 10.555], [2.779, 5.827, 8.493], [5.842, 5.8, 6.301], [6.678, 1.872, 8.383], [9.803, 2.257, 8.061], [6.895, 0.259, 6.058], [4.623, 8.857, 9.56], [-0.007, 4.666, 16.152], [4.932, 4.615, 16.056], [10.271, 7.116, 8.273], [10.006, 3.238, 6.742], [8.928, 6.866, 17.889], [5.433, 3.558, 11.906], [5.298, 10.439, 6.06], [5.706, 6.581, 17.94], [6.794, 2.643, 11.462], [10.113, 4.796, 7.188], [2.876, 5.554, 6.894], [8.895, 7.682, 8.931], [6.903, 2.132, 9.945], [8.121, 3.468, 11.803], [5.32, 9.707, 10.735], [0.941, 5.888, 12.442], [8.63, 0.265, 11.483], [8.03, 8.326, 7.726], [6.18, 5.381, 10.462], [1.516, 6.285, 6.309], [0.567, 9.495, 11.596], [9.852, 10.095, 10.707], [4.183, 9.732, 8.225], [6.454, 1.466, 12.504], [0.881, 2.665, 6.093], [4.234, 6.1, 6.17], [9.189, 8.804, 9.997], [2.587, 8.816, 13.081], [3.506, 0.892, 12.77], [2.787, 6.373, 10.028], [3.01, 3.944, 6.7], [10.464, 6.344, 6.849], [6.355, 4.455, 5.486], [4.367, 0.51, 7.263], [10.152, 2.467, 13.138], [0.195, 0.548, 9.694], [6.504, 6.348, 9.248], [2.219, 2.569, 7.012], [7.271, 3.165, 5.9], [0.366, 2.086, 9.266], [5.766, 7.76, 9.195], [9.401, 7.14, 5.843], [5.075, 1.674, 8.166], [5.151, 9.422, 13.656], [8.973, 9.175, 23.046], [3.743, 0.969, 19.764], [0.301, 6.461, 19.77], [5.473, 7.711, 21.653], [9.047, 5.359, 19.301], [1.973, -0.066, 21.466], [1.974, 2.46, 21.654], [7.224, -0.032, 23.422], [7.055, 7.972, 17.436], [2.074, 8.372, 16.508], [7.416, 9.305, 18.955], [7.222, 6.593, 21.942], [3.721, 5.219, 23.414], [7.874, 7.339, 15.592], [3.654, 2.367, 18.105], [1.974, 9.176, 23.047], [3.724, 8.027, 23.474], [8.971, -0.071, 21.463], [5.68, 0.007, 19.349], [8.971, 1.343, 17.656], [7.668, 8.677, 13.337], [4.898, 9.147, 18.08], [5.165, 8.093, 15.978], [5.081, -0.357, 16.074], [3.723, -0.031, 23.417], [1.973, 7.709, 21.655], [5.377, 1.13, 17.651], [5.474, 5.185, 21.461], [1.894, 4.887, 19.272], [3.723, 1.344, 21.947], [8.973, 2.454, 21.658], [5.473, 3.928, 23.043], [7.22, 2.779, 23.472], [3.722, 6.595, 21.944], [8.843, 9.168, 14.908], [7.222, 8.027, 23.469], [3.645, 7.477, 17.557], [3.748, 6.325, 19.627], [0.224, 2.776, 23.472], [7.182, 5.953, 19.893], [5.474, 9.178, 23.046], [8.975, 7.706, 21.654], [0.22, 5.217, 23.422], [8.997, 0.22, 19.281], [2.06, 3.481, 17.564], [8.976, 5.178, 21.462], [1.816, -0.155, 19.384], [1.967, 5.183, 21.464], [3.724, 2.778, 23.472], [7.188, 9.797, 16.255], [0.509, 7.785, 17.932], [0.223, 6.589, 21.948], [0.114, 3.964, 19.218], [5.345, 5.16, 19.315], [1.847, 6.142, 17.694], [0.224, 8.025, 23.474], [7.222, 5.22, 23.414], [7.219, 1.214, 19.865], [1.973, 3.927, 23.046], [7.222, 1.341, 21.948], [8.389, 4.144, 17.857], [5.145, 3.919, 17.562], [0.224, 1.341, 21.946], [5.473, 2.461, 21.652], [10.065, 9.045, 16.572], [3.956, 3.53, 15.278], [0.252, 1.182, 19.849], [5.476, -0.065, 21.465], [8.973, 3.926, 23.046], [0.221, -0.034, 23.418], [0.302, 9.621, 14.191], [6.317, 5.026, 15.371], [4.729, 2.299, 13.628], [8.449, 5.168, 16.017], [7.48, 1.498, 16.23], [8.604, 3.009, 15.339], [2.025, 4.82, 15.597], [1.914, 5.204, 13.516], [0.455, 1.756, 15.61], [2.275, 0.727, 17.624], [3.672, 3.718, 19.6], [6.086, 7.387, 14.169], [0.39, 7.29, 13.115], [5.22, 6.056, 12.862], [-0.018, 9.308, 19.152], [5.791, 1.31, 15.159], [1.354, -0.267, 15.956], [3.867, 5.847, 16.207], [10.311, 3.022, 17.388], [2.345, 8.505, 18.938], [6.807, 10.037, 12.032]]}, "run_times": ["melt and quench of 2 cells with the learned potential PET-MAD, 64 runs (164 atoms): 2,068 to 5,318 s each on 4 vCPUs (AMD EPYC, Intel Xeon).", "r²SCAN relaxation, 128 runs (164 atoms): 130 to 958 s each on 16 vCPUs (AMD EPYC, Intel Xeon).", "HSE06 single point, 4 runs (164 atoms): 495 to 709 s each on 16 vCPUs (AMD EPYC)."]}